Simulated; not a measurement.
{"material": "amorphous Nb₀.₇La₀.₃O₂.₂ on 4H-SiC", "family": "amorphous insulators on GaN and silicon carbide", "design": {"channel": "4H-SiC", "host": "Nb", "guest": "La", "share": 0.3, "nitrogen": 0}, "what": "one cell of amorphous Nb₀.₇La₀.₃O₂.₂", "formula": "La9Nb21O66", "method": "Quenched from the melt with the learned potential PET-MAD, which also gave the vibrations, and relaxed with its cell in r²SCAN (our DFT code). The gap with vibrations is from one snapshot, so its difference from the gap at rest is noisy. A gap is at Γ. It passes over one filled level for every 20 anions, and up to as many empty ones that are spread over fewer than ten atoms. Our DFT code is version 0.2.0, and VASP is version 6.6.1, in our patched build r10. PET-MAD gives forces in two ways, as the gradient of its energy and by a quicker direct prediction, which needn't agree with it. This cell was quenched with the gradient, and the glasses in the method's own check against measurements with the direct forces. The optical permittivity is from r²SCAN in VASP.", "check_against_measurements": {"summary": "Barriers for holes were compared with 18 photoemission values from three groups, mostly of simple oxides on GaN. A change of insulator within one group's values was 0.63 eV off, against 1.03 eV for predicting no change, but among the metal oxides alone it was hardly better than predicting no change. Barriers for electrons failed the same check (1.6 eV off, no better than no change), and oxynitrides, the interface's own dipole and the other properties are unchecked.", "properties": {"barrier for holes": {"bar": "missed, with an error in a change of 0.63 eV, where 0.5 was allowed and predicting no change gives 1.03", "least_change_taken_as_resolved": "0.65 eV"}}, "failed": {"barrier for electrons": "an error in a change of 1.63 eV, against a bar of 0.50 and 1.60 for predicting no change"}}, "known_limit": "Against 12 measured cases on GaN and SiC, ten of this method's conduction edges were within about 0.8 eV, as often high as low. MgO's was about 3 eV too low, and that of an oxide of Al and Ti 1.5 eV too high. So a change in the barrier for electrons between insulators was no better than predicting none.", "caveats": ["By our own rule, a cell is partly crystallised if its cations' strongest Bragg peak is over half a perfect crystal's. Glassy ones have 0.15 to 0.4 of it, and some lie between.", "The hybrid's gaps of these glasses can miss those of real films by about 2 eV either way. Silica's is 9.9 eV against a measured 8.9 (Afanas'ev and Stesmans, 2000), and MgO's barriers on GaN are 2.3 eV for holes and 0.1 for electrons, against a measured 1.2 and 2.8 (Supardan and colleagues, 2019)."], "quench_ps": 14.7, "partly_crystallised": false, "density_g_cm3": 4.914, "optical_permittivity_zz": 4.291, "gap_ev": {"r2scan": 3.712, "hse06": 4.758, "dielectric_dependent_pbe0": 5.371, "dielectric_dependent_pbe0_with_vibrations": 5.027}, "cations": {"La": {"anions_around": 7.444, "median_bond_angstrom": 2.483}, "Nb": {"anions_around": 5.381, "median_bond_angstrom": 1.934}}, "largest_force_left_ev_angstrom": 0.052, "structure_from_learned_potential": {"lattice_angstrom": [[11.387, 0.0, 0.0], [0.0, 11.387, 0.0], [0.0, 0.0, 11.387]], "sites_fractional": [["Nb", 0.188, 0.2304, 0.9171], ["O", 0.5186, 0.557, 0.3359], ["Nb", 0.2514, 0.9266, 0.0425], ["O", 0.8076, 0.0431, 0.7454], ["O", 0.2178, 0.6582, 0.7582], ["O", 0.5876, 0.2874, 0.2927], ["Nb", 0.2154, 0.5258, 0.4054], ["La", 0.5066, 0.8167, 0.174], ["Nb", 0.7202, 0.9225, 0.3878], ["Nb", 0.6699, 0.1397, 0.0361], ["Nb", 0.2539, 0.6363, 0.1555], ["Nb", 0.958, 0.0922, 0.7399], ["Nb", 0.0008, 0.3203, 0.5167], ["O", 0.4928, 0.6368, 0.5866], ["O", 0.3597, 0.2035, 0.2544], ["O", 0.1891, 0.1912, 0.7638], ["O", 0.8782, 0.9223, 0.3897], ["O", 0.504, 0.1909, 0.4777], ["La", 0.0189, 0.672, 0.9127], ["O", 0.5472, 0.2723, 0.0449], ["O", 0.3511, 0.4402, 0.7038], ["O", 0.5971, 0.1325, 0.8817], ["O", 0.5785, 0.4037, 0.8318], ["O", 0.0615, 0.2723, 0.3647], ["O", 0.6321, 0.4344, 0.5036], ["O", 0.3361, 0.3088, 0.9326], ["Nb", 0.3182, 0.9842, 0.4518], ["O", 0.2264, 0.078, 0.9761], ["O", 0.3817, 0.9909, 0.5965], ["Nb", 0.9202, 0.3275, 0.9221], ["O", 0.8813, 0.3395, 0.7705], ["O", 0.4474, 0.6515, 0.824], ["O", 0.1668, 0.2502, 0.1223], ["O", 0.6021, 0.774, 0.3885], ["O", 0.0544, 0.49, 0.4322], ["Nb", 0.6543, 0.2768, 0.4656], ["O", 0.2632, 0.6249, 0.5323], ["O", 0.6739, 0.503, 0.1248], ["O", 0.0847, 0.3646, 0.93], ["O", 0.2, 0.873, 0.4497], ["Nb", 0.8276, 0.5199, 0.1305], ["O", 0.2359, 0.1237, 0.4359], ["O", 0.4162, 0.629, 0.1142], ["O", 0.7555, 0.6352, 0.5293], ["La", 0.5869, 0.0555, 0.6764], ["O", 0.1547, 0.8363, 0.9551], ["O", 0.2043, 0.0132, 0.2086], ["La", 0.1214, 0.7758, 0.623], ["O", 0.6927, 0.2363, 0.6161], ["O", 0.0057, 0.1055, 0.2431], ["Nb", 0.8965, 0.2284, 0.2562], ["O", 0.9951, 0.161, 0.8915], ["O", 0.8443, 0.5524, 0.3073], ["O", 0.1539, 0.6592, 0.2974], ["O", 0.8798, 0.4901, 0.9659], ["O", 0.703, 0.6464, 0.7889], ["O", 0.6655, 0.0769, 0.3773], ["Nb", 0.4946, 0.2773, 0.878], ["O", 0.1217, 0.3523, 0.606], ["O", 0.9848, 0.7211, 0.4638], ["O", 0.8222, 0.2715, 0.4018], ["O", 0.9679, 0.6903, 0.7154], ["Nb", 0.3524, 0.5945, 0.6926], ["O", 0.0191, 0.9464, 0.7072], ["Nb", 0.5054, 0.1405, 0.291], ["Nb", 0.5871, 0.7306, 0.8634], ["O", 0.6329, 0.7568, 0.0189], ["O", 0.7755, 0.1594, 0.1815], ["La", 0.3104, 0.2567, 0.5973], ["O", 0.7393, 0.9935, 0.0089], ["O", 0.8854, 0.444, 0.557], ["La", 0.8144, 0.8229, 0.702], ["O", 0.8701, 0.6756, 0.1047], ["La", 0.7257, 0.4558, 0.6995], ["La", 0.477, 0.4304, 0.1761], ["O", 0.7833, 0.2514, 0.9792], ["O", 0.2843, 0.4919, 0.2462], ["Nb", 0.5915, 0.6253, 0.4584], ["O", 0.1588, 0.5933, 0.0381], ["O", 0.452, 0.2049, 0.7347], ["O", 0.5567, 0.0649, 0.154], ["O", 0.7119, 0.866, 0.2158], ["O", 0.4396, 0.9756, 0.3384], ["O", 0.9648, 0.175, 0.5942], ["Nb", 0.9016, 0.5831, 0.4544], ["O", 0.9128, 0.3635, 0.1599], ["O", 0.9493, 0.8936, 0.1233], ["O", 0.8561, 0.8088, 0.9092], ["Nb", 0.8091, 0.8491, 0.0655], ["Nb", 0.174, 0.1703, 0.2546], ["La", 0.0563, 0.8571, 0.2924], ["O", 0.6068, 0.8672, 0.7834], ["O", 0.2698, 0.8069, 0.1756], ["O", 0.4049, 0.8978, 0.0076], ["O", 0.2986, 0.397, 0.4461], ["O", 0.6945, 0.9117, 0.5528]]}, "structure_after_r2scan": {"lattice_angstrom": [[11.237, 0.017, 0.104], [0.017, 11.28, -0.422], [0.104, -0.422, 11.366]], "sites_fractional": [["Nb", 0.1811, 0.2137, 0.9155], ["O", 0.4956, 0.5588, 0.3554], ["Nb", 0.2593, 0.9109, 0.0281], ["O", 0.8072, 0.0504, 0.7428], ["O", 0.1978, 0.6502, 0.7377], ["O", 0.5951, 0.2825, 0.2929], ["Nb", 0.2212, 0.5209, 0.399], ["La", 0.5153, 0.8035, 0.1813], ["Nb", 0.7292, 0.9245, 0.3871], ["Nb", 0.6744, 0.1286, 0.0274], ["Nb", 0.2559, 0.6229, 0.149], ["Nb", 0.9608, 0.0948, 0.737], ["Nb", 0.9999, 0.3245, 0.5243], ["O", 0.4926, 0.6689, 0.594], ["O", 0.3633, 0.1998, 0.2492], ["O", 0.1793, 0.1716, 0.7576], ["O", 0.8873, 0.9383, 0.3831], ["O", 0.4958, 0.2015, 0.4749], ["La", 0.0371, 0.6372, 0.8836], ["O", 0.5433, 0.2605, 0.0498], ["O", 0.3736, 0.4483, 0.6858], ["O", 0.5972, 0.126, 0.8745], ["O", 0.5737, 0.4039, 0.8535], ["O", 0.0605, 0.2844, 0.3648], ["O", 0.6266, 0.4451, 0.5077], ["O", 0.3284, 0.2991, 0.9315], ["Nb", 0.3142, 0.986, 0.4403], ["O", 0.2346, 0.0598, 0.962], ["O", 0.3745, 0.9958, 0.5859], ["Nb", 0.9172, 0.3404, 0.9432], ["O", 0.8752, 0.3682, 0.7959], ["O", 0.4224, 0.6676, 0.8225], ["O", 0.1633, 0.2383, 0.1154], ["O", 0.6132, 0.7696, 0.3816], ["O", 0.0624, 0.5051, 0.4575], ["Nb", 0.6494, 0.2825, 0.4694], ["O", 0.2774, 0.6334, 0.5187], ["O", 0.6813, 0.5269, 0.1587], ["O", 0.0862, 0.3606, 0.9317], ["O", 0.1974, 0.8718, 0.4338], ["Nb", 0.8383, 0.5375, 0.1689], ["O", 0.2318, 0.1269, 0.43], ["O", 0.4235, 0.6156, 0.1154], ["O", 0.7486, 0.6456, 0.5481], ["La", 0.5893, 0.058, 0.6643], ["O", 0.1586, 0.8191, 0.9435], ["O", 0.2085, 0.0094, 0.1926], ["La", 0.1222, 0.7842, 0.6049], ["O", 0.6864, 0.2498, 0.6198], ["O", 0.0077, 0.1055, 0.245], ["Nb", 0.8953, 0.2292, 0.256], ["O", 0.991, 0.1614, 0.8948], ["O", 0.8524, 0.5477, 0.34], ["O", 0.1558, 0.6509, 0.2904], ["O", 0.8909, 0.5059, 0.9977], ["O", 0.6721, 0.664, 0.7934], ["O", 0.6613, 0.0765, 0.3883], ["Nb", 0.4929, 0.2715, 0.8839], ["O", 0.1197, 0.3584, 0.6191], ["O", 0.9832, 0.7377, 0.4533], ["O", 0.8195, 0.2697, 0.4045], ["O", 0.9549, 0.669, 0.6663], ["Nb", 0.3506, 0.6026, 0.6818], ["O", 0.015, 0.9402, 0.7057], ["Nb", 0.5085, 0.1373, 0.2848], ["Nb", 0.5556, 0.7614, 0.8728], ["O", 0.6364, 0.7631, 0.0166], ["O", 0.7778, 0.1526, 0.1756], ["La", 0.3074, 0.258, 0.6006], ["O", 0.7487, 0.9809, 0.9916], ["O", 0.881, 0.4419, 0.5703], ["La", 0.8017, 0.8206, 0.7153], ["O", 0.8836, 0.6961, 0.1532], ["La", 0.7111, 0.4657, 0.7121], ["La", 0.487, 0.4266, 0.1832], ["O", 0.781, 0.2476, 0.9808], ["O", 0.2838, 0.4773, 0.2342], ["Nb", 0.5898, 0.6328, 0.4649], ["O", 0.1611, 0.584, 0.0273], ["O", 0.4507, 0.2049, 0.7332], ["O", 0.5621, 0.0542, 0.1451], ["O", 0.718, 0.8717, 0.2142], ["O", 0.4423, 0.9727, 0.3288], ["O", 0.965, 0.1784, 0.5964], ["Nb", 0.9094, 0.5992, 0.4951], ["O", 0.9103, 0.3632, 0.1622], ["O", 0.9572, 0.9098, 0.1076], ["O", 0.8741, 0.7699, 0.9134], ["Nb", 0.8205, 0.8443, 0.0624], ["Nb", 0.1747, 0.1679, 0.249], ["La", 0.0501, 0.8433, 0.276], ["O", 0.5955, 0.8859, 0.7863], ["O", 0.268, 0.797, 0.1615], ["O", 0.4172, 0.8663, 0.988], ["O", 0.2923, 0.3894, 0.441], ["O", 0.7064, 0.907, 0.5524]]}, "run_times": ["r²SCAN and HSE06 on the channel's crystal in our DFT code (8 atoms): 8 s on 16 vCPUs (Intel Xeon).", "melt and quench of the insulator on the channel with PET-MAD, 10 runs (276 atoms): 1,242 to 2,063 s each on 16 vCPUs (AMD EPYC).", "r²SCAN relaxation of the stack in our DFT code, 10 runs (372 atoms): 257 to 844 s each on 16 vCPUs (AMD EPYC, Intel Xeon).", "melt, quench and vibrations of the glass with PET-MAD, on its energy's gradient, 6 runs (96 atoms): 3,297 to 3,760 s each on 4 vCPUs (AMD EPYC).", "r²SCAN relaxation of the glass in our DFT code, 6 runs (96 atoms): 187 to 594 s each on 16 vCPUs (AMD EPYC).", "levels of the glass in our DFT code, once with HSE06 and twice with dielectric-dependent PBE0, 6 runs (96 atoms): 246 to 633 s each on 16 vCPUs (AMD EPYC, Intel Xeon)."]}